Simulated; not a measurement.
{"formula": "CuCdGaS3", "space_group": "Cm", "property": "point defect", "of": {"defect": "interstitial H"}, "method": {"name": "r²SCAN supercell at one k-point, searched from several starting structures in PBEsol, corrected for its size, and set against HSE06's band edges", "program": "VASP 6.6.1, with our DFT code for the band edges and the permittivity, and pydefect 0.10.1 for the correction", "known_error": "Hydrogen's levels were 0.07 eV from measured ones on average in eight semiconductors; formation energies were 0.5 eV off for Schottky and Frenkel pairs, nearly all in halides, and a like calculation of neutral oxygen vacancies was 0.8 eV off."}, "notes": ["Charges from +1 to −1 were calculated, in a supercell of 48 atoms whose images lie 9.5 Å apart. There, at one mean-value k-point, away from Γ, VASP relaxed twelve defect structures with PBEsol, and then, with r²SCAN, the best at each charge that the defect held. A relaxation stops, often at its first step in the second functional, once it is predicted to gain under 4 meV more in the first or 8 meV in the second, and that gain is counted. One that runs out of steps may have up to 50 meV left. The size correction (after Kumagai and Oba) uses a static permittivity of 9.8 to 11.1 by axis.", "H₂ is taken as no richer than at 1000 K and 1 bar, and all else is at 0 K. Steam and hydrogen's other gaseous compounds are counted only as solids at 0 K, so in a crystal that hydrogen reduces easily the true formation energy is higher.", "Only its likeliest places were calculated, so a lower one may have been missed. Only the nearest neighbours are listed, so longer bonds may be left out.", "The remaining notes are on the crystal's structure and ground state.", "r²SCAN puts Cu's and Ag's filled d levels too high, so such a compound's gap is typically 0.6 to 1.1 eV too narrow, and can close."], "structure": {"cell": {"a": 12.859, "b": 3.847, "c": 5.548, "beta": 115.39}, "sites": [["Cu", "2a", 0, 0, 0], ["Cd", "2a", 0.3315, 0, 0.3166], ["Ga", "2a", 0.6579, 0, 0.6318], ["S", "2a", 0.1497, 0, 0.87], ["S", "2a", 0.5075, 0, 0.2279], ["S", "2a", 0.8307, 0, 0.6121]], "relaxed_in": "r²SCAN", "starting_structure": "a calculated one, made by putting other elements into a structure from the Materials Project or the Crystallography Open Database and relaxing it with the learned potential PET-OMat"}, "values": {"host_band_gap_eV": 1.42, "stable_charges": [1, -1], "transition_levels": [{"charges": "+1/-1", "above_valence_band_eV": 1.05, "below_conduction_band_eV": 0.36}], "formation_energy_with_fermi_level_at_valence_band_top_eV": {"+1": 0.84, "-1": 2.94}, "formation_energy_with_fermi_level_in_mid_gap_eV": 1.55, "growth_for_these_energies": {"favours_the_defect": "most", "chemical_potentials_from_elements_at_0_K_eV": {"H": -0.71}, "in_equilibrium_with": ["H₂ gas at 1000 K and 1 bar"]}}, "ground_state": {"method": "r²SCAN", "program": "our DFT code", "energy_above_hull_meV_per_atom": 28, "magnetic_order": "none"}, "notes_on_the_results": {"notes": ["Aligned by the mean electrostatic potential, HSE06's valence-band top lies 0.68 eV below r²SCAN's, and its conduction-band bottom 0.17 eV above r²SCAN's, whose gap is 0.57 eV with the supercell's settings. Unless it is said below, a deep level stays put while those edges move, so its depth changes by that edge's shift.", "The level (+1/−1) takes more than one electron at once (negative U), and there the charge 0 lies 0.34 eV higher by a hydrogen-like estimate.", "At a charge of +1, it has 1 S at 1.36 Å. At a charge of −1, it has 1 Ga at 1.65 Å."]}, "run_times": {"this_property": ["Our DFT code, r²SCAN single point (6 atoms, 64 k-points): 9 s on 4 vCPUs (AMD EPYC).", "Our DFT code, HSE06 single point with band energies (6 atoms, 135 k-points, bands at 1 k-point): 70 s on 16 vCPUs (AMD EPYC).", "Our DFT code, r²SCAN single point with band energies (6 atoms, 144 k-points, bands at 4 k-points): 10 s on 4 vCPUs (AMD EPYC).", "Our DFT code, r²SCAN DFPT Γ-point phonons, permittivity and Born charges with their ground state (6 atoms, 320 k-points, further k-points of its own for the field's response): 63 s on 16 vCPUs (AMD EPYC).", "pydefect, finite-size charge corrections, 16 runs: 2 to 4 s each on 4 vCPUs (AMD EPYC), summing to 41 s.", "Its runs, timed or not, include those on the perfect crystal, and any on an element, but not those behind its hull of competing phases."]}}